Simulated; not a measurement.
{"formula": "YHCl2", "space_group": "P6_3/mmc", "property": "Bader charges", "method": {"name": "r²SCAN+rVV10, with Bader's analysis of the density", "program": "our DFT code", "known_error": "In our tests on over 100 crystals, our DFT code's and VASP's mean charges of an element differed by 0.01 e in the median, and by about 0.3 e at most, in perchlorates, where our DFT code's match a calculation with all the electrons."}, "notes": ["A Bader charge is not an oxidation state: in a salt it's usually smaller, and in an alloy it also counts how the atoms share the space.", "Our own script averages the atoms' charges, and gives any maximum of the density on a bond between two like atoms of a non-metal or metalloid to those atoms.", "The remaining notes are on the crystal's structure and ground state.", "The gap of a halide in r²SCAN+rVV10 is typically 25 to 35% too narrow, by our tests."], "values": {"mean_charges_e": {"Y": 2.07, "H": -0.63, "Cl": -0.72}, "mean_basin_volumes_Å3": {"Y": 13.3, "H": 7.2, "Cl": 28.7}}, "structure": {"cell": {"a": 3.728, "c": 12.954}, "sites": [["Y", "2b", 0, 0, 0.25], ["H", "2c", "1/3", "2/3", 0.25], ["Cl", "4f", "1/3", "2/3", 0.6148]], "relaxed_in": "r²SCAN+rVV10", "starting_structure": "a calculated one from the Open Quantum Materials Database"}, "ground_state": {"method": "r²SCAN+rVV10", "program": "our DFT code", "energy_above_hull_meV_per_atom": 0, "magnetic_order": "none"}, "run_times": {"this_property": ["Our DFT code, r²SCAN+rVV10 single point with Bader charges (8 atoms, 300 k-points): 9 s on 4 vCPUs (Intel Xeon)."]}}